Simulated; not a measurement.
{"formula": "Be2Te7Cl6", "space_group": "Pnnm", "property": "point defect", "of": {"defect": "interstitial H"}, "method": {"name": "r²SCAN+rVV10 supercell at one k-point, searched from several starting structures in PBEsol, corrected for its size, and set against HSE06's band edges", "program": "VASP 6.6.1, with our DFT code for the band edges and the permittivity, and pydefect 0.10.1 for the correction"}, "notes": ["Charges from +1 to −1 were calculated, in a supercell of 60 atoms whose images lie 10.9 Å apart. There, at one mean-value k-point, away from Γ, VASP relaxed 14 defect structures with PBEsol, and then, with r²SCAN+rVV10, the best at each charge that the defect held. A relaxation stops, often at its first step in the second functional, once it is predicted to gain under 4 meV more in the first or 8 meV in the second, and that gain is counted. One that runs out of steps may have up to 50 meV left. The size correction (after Kumagai and Oba) uses a static permittivity taken as 10.2 to 19.2 by axis. In our DFT code's perturbation theory with r²SCAN a polar vibration is too near zero in frequency to fix the permittivity, and that vibration is taken as real and very soft.", "H₂ is taken as no richer than at 1000 K and 1 bar, and all else is at 0 K. Steam and hydrogen's other gaseous compounds are counted only as solids at 0 K, so in a crystal that hydrogen reduces easily the true formation energy is higher.", "The remaining notes are on the crystal's structure and ground state.", "The gap in r²SCAN+rVV10 is typically 20 to 30% too narrow, by our tests.", "With spin–orbit coupling a gap in r²SCAN+rVV10 is usually too narrow, so it needn't be nearer the real one than the gap without."], "caution": "Some of these results are doubtful; see the notes after them.", "structure": {"cell": {"a": 5.427, "b": 9.772, "c": 16.58}, "sites": [["Be", "4e", 0, 0, 0.0803], ["Te", "2c", 0, 0.5, 0], ["Te", "4f", 0, 0.5, 0.2408], ["Te", "8h", 0.1689, 0.1105, 0.3699], ["Cl", "4g", 0.2437, 0.9136, 0], ["Cl", "8h", 0.143, 0.1508, 0.1453]], "relaxed_in": "r²SCAN+rVV10", "starting_structure": "a measured one from the Crystallography Open Database"}, "values": {"host_band_gap_eV": 1.8, "stable_charges": [1, 0, -1], "transition_levels": [{"charges": "+1/0", "above_valence_band_eV": 0.98, "below_conduction_band_eV": 0.82, "kind": "electron localised at the defect"}, {"charges": "0/-1", "above_valence_band_eV": 1.11, "below_conduction_band_eV": 0.69}], "formation_energy_with_fermi_level_at_valence_band_top_eV": {"+1": 0.4, "0": 1.38, "-1": 2.49}, "formation_energy_with_fermi_level_in_mid_gap_eV": 1.3, "growth_for_these_energies": {"favours_the_defect": "most", "chemical_potentials_from_elements_at_0_K_eV": {"H": -0.71}, "in_equilibrium_with": ["H₂ gas at 1000 K and 1 bar"]}, "unpaired_electrons": {"+1": 0, "0": 1, "-1": 0}, "capture_of_a_carrier": {"charge_before": 0, "captures": "hole", "zero_phonon_line_eV": 0.98, "relaxation_energy_eV": 0.55, "mean_phonon_energy_meV": 13, "huang_rhys_factor": 41.2, "classical_barrier_to_nonradiative_capture_eV": 0.08, "emission_peak_if_radiative_eV": 0.43, "emission_width_at_300_K_eV": 0.4}}, "ground_state": {"method": "r²SCAN+rVV10", "program": "our DFT code", "energy_above_hull_meV_per_atom": 0, "magnetic_order": "none"}, "notes_on_the_results": {"notes": ["Aligned by the mean electrostatic potential, HSE06's valence-band top lies 0.28 eV below r²SCAN+rVV10's, and its conduction-band bottom 0.18 eV above r²SCAN+rVV10's, whose gap is 1.34 eV with the supercell's settings. These values leave out spin–orbit coupling, which narrows the ground state's gap by 0.16 eV. Unless it is said below, a deep level stays put while those edges move, so its depth changes by that edge's shift.", "At the level (+1/0) the electron is localised on a bonded pair of Te that were 2.88 Å apart. Its energy is taken from the orbital that it fills, in the distorted cell with that orbital empty, since r²SCAN would spread it out, and moves with the conduction-band bottom from r²SCAN to HSE06.", "At a charge of +1, it has 1 Te at 1.69 Å. At a charge of −1, it has 1 Te at 1.68 Å, and one Te atom has moved 0.9 Å away from it. At a charge of 0 the defect has the localised electron. It is shared by two Te that were already bonded, and hold 33% and 30% of its orbital. Their bond lengthens from 2.88 to 3.27 Å. The first Te's bond to H, of 1.69 Å, shortens by 0.01 Å, and its 2 bonds to Cl, of 2.97 Å, change by between −0.03 and +0.39 Å. Another bond of 3.07 Å, between two Te, shortens by 0.21 Å.", "At a charge of 0 the defect can capture a hole from the valence-band top, which frees 0.98 eV. The atoms then move, by 7.3 amu^½ Å in mass-weighted distance, and give 0.55 eV to phonons, so the emission peaks at 0.43 eV. Of that relaxation, 0.09 eV is the correction for the cell's size, mostly for the ions' polarisation beyond it. The motion and its forces are only those within the cell. By the forces that set off that motion, the phonons' mean energy is 13 meV, and so the Huang–Rhys factor is 41. That makes the band 0.20 eV wide at half its height in the cold, and 0.40 eV at 300 K. The two states' parabolas cross 0.08 eV up, which is the classical barrier to capture without light. Any error in HSE06's gap passes into these energies. Stiff modes rule the phonons' mean energy, so the Huang–Rhys factor is a lower bound. In our tests in GaN, this method's emission peaks were 0.15 to 0.9 eV too low.", "H is bonded at −1 as it is at +1, so it isn't a hydride there, and the two electrons are on the host. By this method an electron also traps itself in the perfect crystal, by 0.17 eV, so no more than the rest of its depth binds it to the defect.", "The charge 0 is stable by only 0.07 eV, which is within this method's error, so it may not be stable at all. Only its likeliest places were calculated, so a lower one may have been missed. Only the nearest neighbours are listed, so longer bonds may be left out.", "The remaining notes are on the crystal's structure and ground state.", "The ground state's band edges weren't searched for again with spin–orbit coupling, so its gap with that may be too wide."], "on_the_method": {"known_error": "This sort of defect wasn't checked systematically, but donors' levels deeper than 0.1 eV were 0.4 eV from measured ones on average, and anion vacancies' 0.6 eV; formation energies were 0.5 eV off for Schottky and Frenkel pairs, nearly all in halides, and a like calculation of neutral oxygen vacancies was 0.8 eV off."}}, "run_times": {"this_property": ["Our DFT code, r²SCAN single point (30 atoms, 12 k-points): 20 s on 4 vCPUs (AMD EPYC).", "Our DFT code, r²SCAN single point (30 atoms, 48 k-points): 16 s on 16 vCPUs (AMD EPYC).", "Our DFT code, r²SCAN single point with band energies, 5 runs (30 atoms): from 13 s (12 k-points, bands at 15 k-points) to 25 s (12 k-points, bands at 28 k-points) on 16 vCPUs, summing to 1.8 min.", "Our DFT code, HSE06 single point with band energies (30 atoms, 8 k-points, bands at 3 k-points): 3.0 min on 32 vCPUs (Intel Xeon).", "Our DFT code, r²SCAN DFPT Γ-point phonons, permittivity and Born charges with their ground state (30 atoms, 24 k-points, further k-points of its own for the field's response): 2.6 min on 16 vCPUs (AMD EPYC).", "Our DFT code, r²SCAN DFPT Γ-point phonons with their ground state (30 atoms, 72 k-points): 9.0 min on 16 vCPUs (Intel Xeon).", "pydefect, finite-size charge corrections, 25 runs: 2 to 4 s each on 4 vCPUs, summing to 66 s.", "Its runs, timed or not, include those on the perfect crystal, and any on an element, but not those behind its hull of competing phases."]}}